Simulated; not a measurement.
{"formula": "CaMgIn4S8", "space_group": "R3m", "property": "relaxed structure and formation energy", "method": {"name": "r²SCAN", "program": "dft", "known_error": "On compounds other than oxides and halides in our tests, it missed measured formation enthalpies by 0.06 eV per atom and volumes by 1.6% on average. Its competing phases and elements may have used any of our builds. Put on one zero, their energies agreed within 0.13 meV per atom in nine of ten, but about one magnetic run in fifty ended in another state."}, "notes": ["A learned potential took the relaxation's first steps, and DFT finished it. No distortion of lower symmetry was looked for, except any that an order of spins or orbitals brings, so the crystal may be unstable against one.", "The hull is built from a list of measured and predicted phases of these elements, in the same method. Most of those were relaxed by a learned potential and then loosely by DFT, which in a few left the potential's cell as it was.", "A label such as In1 counts that element's sites, in the structure's order.", "Our list of phases has no other structure of this formula, so none was compared."], "values": {"formation_energy_eV_per_atom": -1.093, "energy_above_hull_meV_per_atom": 55, "cohesive_energy_eV_per_atom": 3.74, "band_gap_eV": 1.09, "gap_is_direct": true, "least_direct_gap_eV": 1.09, "density_g_per_cm3": 3.92, "volume_Å3_per_atom": 23.63, "magnetic_order": "none", "dimensions_of_bonding": 3, "is_polar": true, "nearest_neighbours_Å": {"In–S": 2.53, "Mg–S": 2.55, "Ca–S": 2.61}, "neighbours": {"Ca": "4 S (3 at 2.61 and 1 at 2.63 Å) [CaS₄ tetrahedron]", "Mg": "6 S (3 at 2.55 and 3 at 2.69 Å) [MgS₆ octahedron, angles 84 to 95°]", "In1": "4 S (3 at 2.53 and 1 at 2.58 Å) [InS₄ tetrahedron]", "In2": "6 S at 2.56 to 2.72 Å [InS₆ octahedron, angles 83 to 96°]", "S1": "3 In at 2.60 Å and 1 Ca at 2.63 Å", "S2": "4 In (1 at 2.58 and 3 at 2.72 Å)", "S3": "3 In (1 at 2.53 and 2 at 2.70 Å) and 1 Mg at 2.69 Å", "S4": "1 Mg at 2.55 Å, 2 In at 2.56 Å and 1 Ca at 2.61 Å"}, "shortest_distances_of_other_pairs_Å": {"Mg–In": 3.74, "In–In": 3.78}, "lowest_mixture_of_other_formulas": [{"formula": "MgIn2S4", "space_group": "Fd-3m", "share_of_atoms": 0.5, "formation_energy_eV_per_atom": -1.046, "structure_is_from": "the Materials Project"}, {"formula": "In2S3", "space_group": "I4_1/amd", "share_of_atoms": 0.357, "formation_energy_eV_per_atom": -0.767, "structure_is_from": "the Materials Project"}, {"formula": "CaS", "space_group": "Fm-3m", "share_of_atoms": 0.143, "formation_energy_eV_per_atom": -2.461, "structure_is_from": "the Materials Project"}], "energy_above_that_mixture_meV_per_atom": 55}, "structure": {"cell": {"a": 7.781, "c": 18.93}, "sites": [["Ca", "3a", 0, 0, 0], ["Mg", "3a", 0, 0, 0.3747], ["In", "3a", 0, 0, 0.7592], ["In", "9b", 0.1617, 0.8383, 0.2141], ["S", "3a", 0, 0, 0.1391], ["S", "3a", 0, 0, 0.623], ["S", "9b", 0.1537, 0.8463, 0.4651], ["S", "9b", 0.1844, 0.8156, 0.9586]], "relaxed_in": "r²SCAN", "before_relaxation": {"source": "a calculated one from the Alexandria database", "space_group": "R3m", "cell": {"a": 7.839, "c": 19.064}, "sites": [["Ca", "3a", 0, 0, 0], ["Mg", "3a", 0, 0, 0.3747], ["In", "3a", 0, 0, 0.7592], ["In", "9b", 0.1613, 0.8387, 0.2144], ["S", "3a", 0, 0, 0.1391], ["S", "3a", 0, 0, 0.6229], ["S", "9b", 0.153, 0.847, 0.4651], ["S", "9b", 0.1843, 0.8157, 0.9592]]}}, "notes_on_the_results": {"notes": ["Through its 4 S, Ca shares corners with 3 Mg and 9 In. Through its 6 S, Mg shares edges with 6 In, and corners with 3 Ca and 3 In. Through its 4 S, In1 shares corners with 3 Mg and 9 In (In–S–In 120 to 122°). Through its 6 S, In2 shares edges with 2 Mg and 4 In, and corners with 3 Ca and 3 In (In–S–In 120 to 122°).", "The formation energy is relative to fcc Ca, hcp Mg, tetragonal In and orthorhombic S₈.", "No moments survive from a start with parallel spins.", "The band gap is direct, at Γ.", "At its size, the gap in r²SCAN is typically 20 to 40% too narrow, by our tests, and can be under half the real one."]}, "run_times": {"relaxation_and_ground_state": ["The learned potential PET-MAD, first guess at the structure, which DFT may not use (14 atoms): 14 s on 4 vCPUs (Intel Xeon).", "r²SCAN single point, 2 runs (14 atoms): 11 s (3×3×3 k-mesh, spin-polarised) and 14 s (5×5×5 k-mesh) on 4 vCPUs (AMD EPYC).", "r²SCAN relaxation (14 atoms, 3×3×3 k-mesh, 6 steps): 14 s on 4 vCPUs (AMD EPYC).", "r²SCAN single point with band energies, 2 runs (14 atoms, 3×3×3 k-mesh): 8 s (bands at 3 k-points) and 17 s (bands at 39 k-points) on 4 vCPUs (AMD EPYC).", "Together these used 5.2 vCPU-minutes."]}}